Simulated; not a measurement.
{"formula": "NaGdHgPb", "space_group": "F-43m", "property": "band gap", "method": {"name": "HSE06, without phonons or spin–orbit coupling", "program": "dft", "known_error": "In our tests HSE06 closed several narrow gaps, of up to 0.3 eV, and an optical one of 0.75 eV. A zero can also be false where the real crystal has a lower symmetry."}, "notes": ["The remaining notes are on the crystal's structure and ground state.", "r²SCAN can choose the wrong magnetic order in a metal."], "values": {"band_gap_eV": 0.0}, "structure": {"cell": {"a": 7.511}, "sites": [["Na", "4a", 0, 0, 0], ["Gd", "4b", 0.5, 0.5, 0.5], ["Hg", "4c", 0.25, 0.25, 0.25], ["Pb", "4d", 0.75, 0.75, 0.75]], "relaxed_in": "r²SCAN", "starting_structure": "a calculated one from the Alexandria database"}, "ground_state": {"method": "r²SCAN", "program": "dft", "energy_above_hull_meV_per_atom": 4, "band_gap_eV": 0.0, "band_gap_with_spin_orbit_eV": 0.0, "magnetic_order": "antiferromagnetic"}, "notes_on_the_results": {"notes": ["The valence and conduction bands overlap, by at least 0.31 eV."]}, "run_times": {"this_property": ["HSE06 single point with band energies, 2 runs (8 atoms, 64 k-points, bands at 8 k-points, spin-polarised): 26 to 54 s each on 16 vCPUs.", "PBEsol+U single point, 2 runs (8 atoms, 18 k-points, spin-polarised): 11 s each on 4 vCPUs (Intel Xeon).", "PBEsol+U search for the lowest filling of the orbitals (8 atoms, 18 k-points, spin-polarised, light settings): 21 s on 4 vCPUs (Intel Xeon).", "Together these used 24 vCPU-minutes."]}}